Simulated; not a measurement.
{"formula": "BaC2", "space_group": "C2/c", "property": "infrared spectrum", "method": {"name": "r²SCAN, from the harmonic vibrations at Γ and the Born charges", "program": "dft", "known_error": "In our tests of r²SCAN on 200 measured infrared and Raman lines of 41 crystals, half of the frequencies were within 1.6% and nine in ten within 7%, soft ones worst, but no intensity was compared with a measurement."}, "notes": ["By symmetry, the optical modes are 4Ag + 5Bg, seen in Raman spectra alone; and 3Au + 3Bu, seen in infrared spectra alone.", "Only a few kinds of bond are examined in naming a mode's motion, so it may also stretch others.", "The lines are at their harmonic, transverse frequencies. Stability away from Γ wasn't calculated. Intensities are areas, averaged over directions and for a mole of the formula as it's written. A relative one has the largest as 100, and is null where symmetry forbids the line. Brackets give the direction of the field that is absorbed. Only the main shares of the kinetic energy are given.", "The remaining notes are on the crystal's structure and ground state.", "The gap in r²SCAN is typically 20 to 30% too narrow, by our tests."], "caution": "Some of these results are doubtful; see the notes after them.", "structure": {"cell": {"a": 7.572, "b": 4.78, "c": 8.185, "beta": 108.81}, "sites": [["Ba", "4e", 0, 0.1864, 0.25], ["C", "8f", 0.2323, 0.3495, 0.9472]], "relaxed_in": "r²SCAN", "starting_structure": "a calculated one from the Materials Project"}, "values": {"infrared_active_lines": 6, "strongest_line_cm-1": 178, "its_intensity_km_per_mol": 273, "total_intensity_km_per_mol": 888, "highest_polar_longitudinal_frequency_cm-1": 321, "lines": [{"frequency_cm-1": 46, "symmetry": "Bg", "relative_intensity": null, "raman_active": true, "kinetic_energy": "Ba 90%"}, {"frequency_cm-1": 72, "symmetry": "Ag", "relative_intensity": null, "raman_active": true, "kinetic_energy": "Ba 98%"}, {"frequency_cm-1": 100, "symmetry": "Bg", "relative_intensity": null, "raman_active": true, "kinetic_energy": "Ba 76%, C 24%"}, {"frequency_cm-1": 172, "symmetry": "Bg", "relative_intensity": null, "raman_active": true, "kinetic_energy": "C 81%, Ba 19%", "motion": "turns C₂ groups"}, {"frequency_cm-1": 173, "symmetry": "Bu (⊥ b)", "relative_intensity": 89, "raman_active": false, "kinetic_energy": "C 88%", "motion": "shifts C₂ groups"}, {"frequency_cm-1": 177, "symmetry": "Au (∥ b)", "relative_intensity": 88, "raman_active": false, "kinetic_energy": "C 88%", "motion": "shifts C₂ groups"}, {"frequency_cm-1": 178, "symmetry": "Bu (⊥ b)", "relative_intensity": 100, "raman_active": false, "kinetic_energy": "C 86%", "motion": "shifts C₂ groups"}, {"frequency_cm-1": 180, "symmetry": "Ag", "relative_intensity": null, "raman_active": true, "kinetic_energy": "C 99%", "motion": "turns C₂ groups"}, {"frequency_cm-1": 212, "symmetry": "Bu (⊥ b)", "relative_intensity": 28, "raman_active": false, "kinetic_energy": "C 97%", "motion": "shifts C₂ groups"}, {"frequency_cm-1": 213, "symmetry": "Ag", "relative_intensity": null, "raman_active": true, "kinetic_energy": "C 100%", "motion": "turns C₂ groups"}, {"frequency_cm-1": 217, "symmetry": "Au (∥ b)", "relative_intensity": 20, "raman_active": false, "kinetic_energy": "C 97%", "motion": "shifts C₂ groups"}, {"frequency_cm-1": 219, "symmetry": "Bg", "relative_intensity": null, "raman_active": true, "kinetic_energy": "C 85%", "motion": "turns C₂ groups"}, {"frequency_cm-1": 277, "symmetry": "Au (∥ b)", "relative_intensity": 0, "raman_active": false, "kinetic_energy": "C 100%", "motion": "shifts C₂ groups"}, {"frequency_cm-1": 1896, "symmetry": "Ag", "relative_intensity": null, "raman_active": true, "kinetic_energy": "C 100%", "motion": "stretches C–C"}, {"frequency_cm-1": 1897, "symmetry": "Bg", "relative_intensity": null, "raman_active": true, "kinetic_energy": "C 100%", "motion": "stretches C–C"}]}, "ground_state": {"method": "r²SCAN", "program": "dft", "energy_above_hull_meV_per_atom": 44, "magnetic_order": "none"}, "notes_on_the_results": {"notes": ["The second strongest line, at 173 cm⁻¹, is 89% as strong as the strongest, so a small error could make them change places.", "The Born charges, as means over directions and each element's atoms, are 2.49 for Ba and −1.24 for C."]}, "run_times": {"this_property": ["r²SCAN DFPT Γ-point phonons, permittivity and Born charges with their ground state (6 atoms, 108 k-points, further k-points of its own for the field's response): 16 s on 16 vCPUs (AMD EPYC)."]}}